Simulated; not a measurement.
{"formula": "CsMo(SO4)2", "space_group": "P-3", "property": "magnetocrystalline anisotropy and orbital moments", "method": {"name": "r²SCAN with spin–orbit coupling, in the projected form, by second variation", "program": "dft", "known_error": "On insulators with first-row d³ or high-spin d⁵ ions in our tests, it missed the measured anisotropy by up to 0.35 meV per magnetic atom. On eight of those in the DFT code, second variation missed by up to 0.13 meV, which was half of that crystal's measured value, and gave the wrong sign for one with a tiny anisotropy. r²SCAN has no unique form for spins that can tilt. On 60 random magnets with small cells, in the DFT code but with older PAW data and coarser k-meshes, the spin–orbit part in its multicollinear form, which we trust less, differed from the projected form's by a median of 21%, and had the other sign for 6. In the projected form, second variation came within 10% of self-consistent runs for 56 of the 58 of those that had both."}, "notes": ["These values belong to the calculated collinear order, which may well not be the real one, and another order would have others.", "With 4d and 5d ions we have set three insulators against measurements, whose sizes are uncertain by a factor of two or three. For SrRu₂O₆ and NaOsO₃ r²SCAN gave the measured easy axis, but a smaller size, by up to about five times, or fifteen with canting left out. For (NH₄)₂ReF₆, with rubidium standing in for its ammonium, it gave about twice the size that a powder's susceptibility suggests, and the other sign.", "The anisotropy is for 0 K, and includes the dipolar energy. We haven't tested the orbital moments against measurements.", "The remaining notes are on the crystal's structure and ground state.", "The gap in r²SCAN+U may be too narrow, but a U on Mo or W can also open a gap in a crystal that is really a metal.", "r²SCAN+U can choose the wrong magnetic order, or give one to a crystal that really has none."], "caution": "Some of these results are doubtful; see the notes after them.", "structure": {"cell": {"a": 4.967, "c": 8.938}, "sites": [["Cs", "1a", 0, 0, 0], ["Mo", "1b", 0, 0, 0.5], ["S", "2d", "1/3", "2/3", 0.3014], ["O", "2d", "1/3", "2/3", 0.139], ["O", "6g", 0.0683, 0.3701, 0.3576]], "relaxed_in": "r²SCAN+U (U = 2.7 eV on Mo)", "starting_structure": "a calculated one from the Alexandria database"}, "values": {"anisotropy_constant_MJ_per_m3": -0.046, "anisotropy_energy_meV_per_magnetic_atom": -0.054, "easy_plane_at_right_angles_to": "c", "direction_is_clear_of_the_known_error": false, "spin_magnetisation_T": 0.18, "orbital_moments_μB": {"spins along c": {"Mo": -0.067}, "spins along a": {"Mo": -0.07}}}, "ground_state": {"method": "r²SCAN+U", "program": "dft", "energy_above_hull_meV_per_atom": 0, "magnetic_order": "ferromagnetic", "kind_of_order_is_decided_in_this_method": false}, "notes_on_the_results": {"notes": ["Spin–orbit coupling is added to the collinear state by second variation. In r²SCAN the spin moments within atomic spheres are Mo 1.77 μB. This calculation leaves out the U, so its moments and gap differ from the ground state's. Without spin–orbit coupling, and on a rough k-mesh, the gap is about 2.6 eV.", "The spins come out lying in the plane at right angles to c. Along c they cost 0.054 meV per magnetic atom more, so K = −0.046 MJ/m³. In our tests on insulators semilocal functionals have missed by as much as this K, so which direction is easiest is in some doubt.", "In meV per magnetic atom, the energy along a less that along c is made of −0.0394 from spin–orbit coupling in second variation and −0.0151 from the dipolar fields between the atoms (without a sample's shape). Half the change in each element's spin–orbit energy is Cs −0.0003, Mo −0.0565, S +0.0072, O +0.0063. That splits what two elements cause together equally between them, and would add up to the first part if second order were exact.", "Orbital moments are means over a site's atoms, projected on orthogonalised (Löwdin) atomic orbitals, in second variation, and positive where parallel to the atom's spin.", "The anisotropy field 2|K|/M would be 0.63 T, but no field, magnetic hardness or energy product is given as a value where μ₀M is under 0.2 T.", "The dipolar part is summed over the spin density of the run without spin–orbit coupling. It leaves out each atom's field on itself, taking an atom to be all the points that lie nearest to it. With touching spheres as the atoms, it would be −0.0176 meV per magnetic atom, in place of −0.0151.", "In its projected form, r²SCAN sees the spin density only along the direction that is being tested, so a tilt of the spins away from that direction has no exchange field.", "The finest k-mesh has 600 points, with a smearing of 0.05 eV. The directions are compared by their free energies at that smearing. The PAW data and the cutoff, of 594 eV, are the defaults of the DFT code.", "The remaining notes are on the crystal's structure and ground state.", "The magnetic order is undecided, since the lowest states are too close to rank with confidence."]}, "run_times": {"this_property": ["r²SCAN single point (12 atoms, 75 k-points, spin-polarised): 17 s on 4 vCPUs (Intel Xeon).", "NumPy and SciPy, dipolar sum over the spin density: 11 s on 4 vCPUs (Intel Xeon).", "r²SCAN single point with force-theorem magnetic anisotropy, continued from the converged state (12 atoms, 75 k-points, 600-point k-mesh for the non-self-consistent bands, spin-polarised): 2.1 min on 4 vCPUs (Intel Xeon).", "Together these used 10 vCPU-minutes."]}}